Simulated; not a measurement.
{"formula": "Zr3RhPt2ZnAl2", "space_group": "Amm2", "property": "electric field gradients and quadrupole couplings", "method": {"name": "r²SCAN", "program": "dft", "known_error": "These runs use's own PAW data, which differ from the ground state's."}, "notes": ["The gradients are for atoms at rest. Vzz is the tensor's principal value of largest size. A coupling is the size of eQVzz/h, for the isotope's tabulated quadrupole moment Q (Stone, IAEA, INDC(NDS)-0833, 2021). A site's number counts its element's sites in the structure's order.", "Spin–orbit coupling is left out, which can move the gradients at and beside Pt. In our tests it moved some heavy elements' by next to nothing, and Bi's in Bi₂Se₃ by over half.", "We haven't compared a gradient at Pt with measurement, so the known error doesn't cover it."], "caution": "Some of these results are doubtful; see the notes after them.", "values": {"sites": {"Zr1": {"Vzz_1e21_V_per_m2": 2.79, "asymmetry": 0.32, "isotope": "91Zr", "quadrupole_coupling_size_MHz": 11.9, "highest_NQR_line_MHz": 3.49}, "Zr2": {"Vzz_1e21_V_per_m2": 3.29, "asymmetry": 0.69, "isotope": "91Zr", "quadrupole_coupling_size_MHz": 14.0, "highest_NQR_line_MHz": 3.9}, "Rh": {"Vzz_1e21_V_per_m2": 6.5, "asymmetry": 0.41}, "Pt": {"Vzz_1e21_V_per_m2": 38.1, "asymmetry": 0.11, "Vzz_axis": "along a"}, "Zn": {"Vzz_1e21_V_per_m2": 1.59, "asymmetry": 0.01, "isotope": "67Zn", "quadrupole_coupling_size_MHz": 4.68, "highest_NQR_line_MHz": 1.4}, "Al": {"Vzz_1e21_V_per_m2": -0.08, "asymmetry": 0.27, "isotope": "27Al", "quadrupole_coupling_size_MHz": 0.279, "highest_NQR_line_MHz": 0.082}}}, "structure": {"cell": {"a": 3.589, "b": 12.202, "c": 7.172}, "sites": [["Zr", "2a", 0, 0, 0], ["Zr", "4d", 0, 0.1977, 0.3887], ["Rh", "2a", 0, 0, 0.5975], ["Pt", "4e", 0.5, 0.17, 0.0868], ["Zn", "2b", 0.5, 0, 0.3295], ["Al", "4e", 0.5, 0.1252, 0.7205]], "relaxed_in": "r²SCAN", "starting_structure": "a calculated one from the Open Quantum Materials Database"}, "ground_state": {"method": "r²SCAN", "program": "dft", "energy_above_hull_meV_per_atom": 15, "magnetic_order": "none"}, "notes_on_the_results": {"notes": ["By Löwdin's projections in the DFT code, Pt's d orbitals hold 8.91 electrons, and dxy + dx²−y² − (dxz + dyz)/2 − dz² is 0.00, with z along the axis of Vzz. These counts move charge from anions to cations, so they compare only between sites with like neighbours, and to about 0.03 electron. A positive imbalance makes Vzz more positive, but uneven p orbitals, which aren't counted, often outweigh it.", "The gradient at Pt is what is left of large parts that cancel.", "At Zr1, Zr2, Rh, Zn and Al, a coarser mesh of k-points may change the gradient by up to a quarter, or by 0.04 × 10²¹ V/m² where it is small."]}, "run_times": {"this_property": ["r²SCAN single point with electric field gradients (9 atoms, 2,496 k-points): 97 s on 4 vCPUs (Intel Xeon).", "r²SCAN single point with electric field gradients on a coarser k-mesh as a check (9 atoms, 1,176 k-points): 3.1 min on 4 vCPUs (Intel Xeon).", "r²SCAN single point (9 atoms, 540 k-points): 49 s on 4 vCPUs (AMD EPYC).", "Together these used 22 vCPU-minutes."]}}